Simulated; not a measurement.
{"formula": "Cu2ZnSiS4", "space_group": "Pc", "property": "point defect", "of": {"defect": "Li on Zn's site"}, "method": {"name": "r²SCAN supercell at one k-point, searched from several starting structures in PBEsol, corrected for its size, and set against HSE06's band edges", "program": "VASP 6.6.1, with our DFT code for the band edges and the permittivity, and pydefect 0.10.1 for the correction", "known_error": "Twenty-four acceptors' levels were 0.26 eV from measured ones on average, and mostly too deep; formation energies were 0.5 eV off for Schottky and Frenkel pairs, nearly all in halides, and a like calculation of neutral oxygen vacancies was 0.8 eV off."}, "notes": ["Charges from +1 to −1 were calculated, in a supercell of 64 atoms whose images lie 11.5 Å apart. There, at one mean-value k-point, away from Γ, VASP relaxed six defect structures with PBEsol, and then, with r²SCAN, the best at each charge that the defect held. A relaxation stops, often at its first step in the second functional, once it is predicted to gain under 4 meV more in the first or 8 meV in the second, and that gain is counted. One that runs out of steps may have up to 50 meV left. The size correction (after Kumagai and Oba) uses a static permittivity of 8.5 to 9.0 by axis.", "The remaining notes are on the crystal's structure and ground state.", "r²SCAN puts Cu's and Ag's filled d levels too high, so such a compound's gap is typically 0.6 to 1.1 eV too narrow, and can close."], "caution": "Some of these results are doubtful; see the notes after them.", "values": {"host_band_gap_eV": 3.05, "stable_charges": [0, -1], "transition_levels": [{"charges": "0/-1", "above_valence_band_eV": 0.17, "below_conduction_band_eV": 2.88, "kind": "shallow acceptor"}], "formation_energy_with_fermi_level_at_valence_band_top_eV": {"0": 0.97, "-1": 1.15}, "formation_energy_with_fermi_level_in_mid_gap_eV": -0.38, "growth_for_these_energies": {"favours_the_defect": "most", "chemical_potentials_from_elements_at_0_K_eV": {"Li": -1.99, "Zn": -1.15}, "in_equilibrium_with": ["solid Cu₃SiS₄ from Alexandria", "solid Li₂ZnSiS₄ from OQMD"]}}, "structure": {"cell": {"a": 6.112, "b": 6.368, "c": 9.575, "beta": 129.64}, "sites": [["Cu", "2a", 0, 0.1542, 0], ["Cu", "2a", 0.2458, 0.329, 0.7508], ["Zn", "2a", 0.747, 0.3254, 0.2467], ["Si", "2a", 0.5033, 0.1732, 0.499], ["S", "2a", 0.1566, 0.175, 0.5034], ["S", "2a", 0.3762, 0.3297, 0.2586], ["S", "2a", 0.6209, 0.1424, 0.9947], ["S", "2a", 0.8625, 0.3263, 0.7397]], "relaxed_in": "r²SCAN", "starting_structure": "a calculated one from the Materials Project"}, "ground_state": {"method": "r²SCAN", "program": "our DFT code", "energy_above_hull_meV_per_atom": 0, "magnetic_order": "none"}, "notes_on_the_results": {"notes": ["Aligned by the mean electrostatic potential, HSE06's valence-band top lies 0.75 eV below r²SCAN's, and its conduction-band bottom 0.15 eV above r²SCAN's, whose gap is 2.15 eV with the supercell's settings. Unless it is said below, a deep level stays put while those edges move, so its depth changes by that edge's shift.", "The level (0/−1) is shallow: no deeper state of its hole was found by a search that began in PBEsol, and a hydrogen-like model with a calculated band mass of 0.95 free-electron masses binds it by roughly 0.17 eV.", "At a charge of −1, it has 4 S at 2.35 to 2.38 Å, where Zn had 4 S at 2.33 Å.", "With the Fermi level less than 1.91 eV below the conduction-band bottom its energy is below zero, so it would form until it had pushed the Fermi level back.", "Only the nearest neighbours are listed, so longer bonds may be left out. HSE06 often makes so wide a gap too narrow, by a few tenths of an eV or, in the widest, by over 2 eV, so levels may lie further from one edge or both than is given, and one just inside the true gap may be missed. The edges' error also passes into the formation energies of charged states, and of those with a shallow or localised carrier."]}, "run_times": {"this_property": ["Our DFT code, r²SCAN single point (16 atoms, 36 k-points): 18 s on 4 vCPUs (Intel Xeon Platinum 8488C).", "Our DFT code, HSE06 single point with band energies (16 atoms, 36 k-points, bands at 3 k-points): 1.7 min on 16 vCPUs (AMD EPYC).", "Our DFT code, r²SCAN single point with band energies (16 atoms, 64 k-points, bands at 4 k-points): 24 s on 4 vCPUs (AMD EPYC).", "Our DFT code, r²SCAN DFPT Γ-point phonons, permittivity and Born charges with their ground state (16 atoms, 54 k-points, further k-points of its own for the field's response): 7.7 min on 4 vCPUs (Intel Xeon Platinum 8259CL).", "pydefect, finite-size charge corrections, 5 runs: 2 s each on 4 vCPUs (AMD EPYC), summing to 10 s.", "Its runs, timed or not, include those on the perfect crystal, and any on an element, but not those behind its hull of competing phases."]}}